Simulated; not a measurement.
{"formula": "NbPd9Zn2", "space_group": "P4/mmm", "property": "electric field gradients and quadrupole couplings", "method": {"name": "r²SCAN", "program": "dft", "known_error": "In our tests on 74 crystals, 83 quadrupole couplings of various elements lay typically 10% from the measured ones, and within 25% four times in five, though small ones can be far off."}, "caution": "Some of these results are doubtful; see the notes after them.", "structure": {"cell": {"a": 3.912, "c": 11.61}, "sites": [["Nb", "1a", 0, 0, 0], ["Pd", "1c", 0.5, 0.5, 0], ["Pd", "2e", 0, 0.5, 0.5], ["Pd", "2h", 0.5, 0.5, 0.3318], ["Pd", "4i", 0, 0.5, 0.1657], ["Zn", "2g", 0, 0, 0.3407]], "relaxed_in": "r²SCAN", "starting_structure": "a calculated one from the Alexandria database"}, "values": {"sites": null}, "ground_state": {"method": "r²SCAN", "program": "dft", "energy_above_hull_meV_per_atom": 36, "magnetic_order": "none"}, "notes_on_the_results": {"notes": ["The gradients are for atoms at rest. Vzz is the tensor's principal value of largest size, in 10²¹ V/m², and η its asymmetry. C_Q is the size of eQVzz/h, for ⁹³Nb, which has spin 9/2 and Q = −320 mb (Stone, IAEA, INDC(NDS)-0833, 2021). A site's number counts its element's sites in the structure's order. None is given as a value, since a gradient at Nb didn't settle.", "The gradient at Nb didn't settle, since its Vzz of about −0.22 changes by 0.11 on a coarser mesh of k-points.", "Vzz at other sites: Pd1 −9.52, Pd2 +1.32, Pd3 −1.61, Pd4 −7.15, Zn +0.41.", "At another element's site that isn't called unsure, a coarser mesh of k-points may change the gradient by up to a quarter, or by 0.04 × 10²¹ V/m² where it is small."]}, "run_times": {"this_property": ["r²SCAN single point with electric field gradients (12 atoms, 1,024 k-points): 9 s on 16 vCPUs (AMD EPYC).", "r²SCAN single point with electric field gradients (12 atoms, 486 k-points): 51 s on 4 vCPUs (Intel Xeon).", "Together these used 5.8 vCPU-minutes."]}}